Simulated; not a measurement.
{"formula": "InGaS3", "space_group": "Cmc2_1", "property": "spontaneous polarisation and its reversal", "method": {"name": "r²SCAN+rVV10, by the Berry phase along a path from a relaxed non-polar structure, at 0 K", "program": "The DFT code, with our own scripts for that structure, the path, the branch and the barrier", "known_error": "The error of these figures isn't known, since our tests against measurement counted no such run."}, "notes": ["Of four far references that were found, DFT was given only the two that a learned potential, PET-OMat, chose after relaxing each itself. No value here is the potential's.", "References were sought only in the crystal's primitive cell. An antipolar order that needs a larger cell wasn't tried, and could lie far lower, even below the crystal.", "The search can miss a real ferroelectric, as in our tests it did NaNO₂, which reverses by turning its groups.", "The remaining notes are on the crystal's structure and ground state.", "The gap in r²SCAN+rVV10 is typically 20 to 30% too narrow, by our tests."], "caution": "Some of these results are doubtful; see the notes after them.", "values": {"spontaneous_polarisation_μC_per_cm2": null, "switching_barrier_upper_bound_meV_per_atom": null, "polar_well_depth_upper_bound_meV_per_atom": null, "ideal_switching_field_upper_bound_MV_per_cm": null}, "structure": {"cell": {"a": 3.763, "b": 19.235, "c": 6.157}, "sites": [["In", "4a", 0, 0.1667, 0], ["Ga", "4a", 0, 0.3856, 0.0555], ["S", "4a", 0, 0.0646, 0.7064], ["S", "4a", 0, 0.2797, 0.2402], ["S", "4a", 0, 0.3969, 0.6948]], "relaxed_in": "r²SCAN+rVV10", "starting_structure": "a calculated one from the Materials Project"}, "ground_state": {"method": "r²SCAN+rVV10", "program": "dft", "energy_above_hull_meV_per_atom": 0, "magnetic_order": "none"}, "notes_on_the_results": {"notes": ["This run failed a check, so its figures are only in these notes, as calculated, and aren't given as values. The route that was found is so long and so high that it says little of the crystal's own polarisation.", "The polarisation came out as 96.9 μC/cm², along −c. The polarisation is the change from the reference, a non-polar structure halfway to the reversed crystal, on the one branch that the Berry phase follows over 10 points of a path from there to the crystal, which are interpolated and not relaxed. It is the charge that this route carries, and one that moves other atoms, or turns whole molecules, can give another size or the opposite sign.", "Relaxed with its symmetry held, the reference has space group Cmcm, and came out 340 meV per atom above the crystal.", "With its own axes and origin, it has a = 3.699 Å, b = 23.534 Å and c = 5.359 Å, with In at 4c (0, 0.1914, 0.25), Ga at 4c (0, 0.3944, 0.25), S at 4c (0, 0.294, 0.25), S at 4c (0, 0.6226, 0.25) and S at 4c (0, 0.9456, 0.25).", "From the reference to the crystal, the crystal's sites move along the polarisation by In +1.32, Ga +0.97, S1 +0.05, S2 −0.16 and S3 +0.12 Å, measured from the mean of the S atoms. The largest shift in any direction is 1.40 Å, of In.", "Barrier to reversal: 340 meV per atom, since the reference is the top of the path. Another route could be easier.", "Ideal switching field: 38.9 MV/cm, from the path's steepest slope of the energy against the polarisation, with the whole crystal turning over at once. Real crystals switch at far lower fields, by moving the walls between domains, if they don't break down first.", "The path has a gap at every point that was calculated, and the reference's is 0.67 eV.", "Another reference, in space group C2/m, lies 294 meV per atom above the crystal, so the polar well is at most that deep. Its unrelaxed path's barrier is 613 meV per atom. By that route the polarisation would be 35.9 μC/cm² along +c, since other atoms end in other places, and so more or less charge is carried across the crystal.", "The search found only far references, which take a large shear, or a shift of over 1.2 Å for some atom or 0.56 Å as a root mean square. A real crystal may well not switch by so long a route.", "A path with a barrier of over 300 meV per atom doesn't show that a field could reverse the crystal."]}, "run_times": {"this_property": ["The learned potential PET-OMat, screening of polarisation-switching paths (10 atoms, 4 paths): 22 s on 4 vCPUs (AMD EPYC).", "r²SCAN+rVV10 relaxation (10 atoms, 40 k-points, 11 steps): 33 s on 4 vCPUs (Intel Xeon).", "r²SCAN+rVV10 relaxation, 4 runs (10 atoms): from 9 s (160 k-points, 2 steps) to 13 s (81 k-points, 6 steps) on 16 vCPUs, summing to 41 s.", "r²SCAN+rVV10 single point (10 atoms, 168 k-points): 21 s on 4 vCPUs (Intel Xeon).", "r²SCAN+rVV10 single point with band energies, 3 runs (10 atoms): from 4 s (112 k-points, bands at 190 k-points) to 13 s (120 k-points, bands at 118 k-points) on 16 vCPUs, summing to 26 s.", "r²SCAN+rVV10 single point with band energies (10 atoms, 120 k-points, bands at 4 k-points): 17 s on 4 vCPUs (Intel Xeon).", "r²SCAN+rVV10 single point with Berry-phase polarisation, 20 runs (10 atoms): from 7 s (384 k-points) to 25 s (7×7×7 k-mesh) on 16 vCPUs, summing to 4.8 min.", "Together these used 1.7 vCPU-hours."]}}